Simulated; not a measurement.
{"formula": "Er2Mo3O10(SeO3)2·H2O", "space_group": "P2_1/m", "property": "band gap", "method": {"name": "HSE06, without phonons or spin–orbit coupling", "program": "our DFT code", "known_error": "In our tests on 25 oxides of early transition metals to which it gave 2 to 4 eV, HSE06 missed the measured gap, mostly an edge of absorption, by 0.4 eV on average, and was usually too wide."}, "notes": ["HSE06's band edges were sought on its k-mesh, at points where the ground state's bands lie at or near their edges, and where its own levels pointed to a narrower gap. So a place that symmetry doesn't fix is usually taken from those bands, and is only rough.", "Real 4f levels can lie within the gap, and absorb light below it.", "Coordinates of k are in the reciprocal axes of the conventional cell.", "The remaining notes are on the crystal's structure and ground state.", "Er is calculated as trivalent, with its 4f electrons held in the core, so their moment and levels are left out. Its PAW file is pslibrary's, regenerated with an added f projector that was set by agreement with VASP."], "structure": {"cell": {"a": 6.721, "b": 7.171, "c": 14.084, "beta": 99.53}, "sites": [["Er", "2e", 0.116, 0.25, 0.039], ["Er", "2e", 0.7551, 0.25, 0.6232], ["Mo", "2e", 0.6321, 0.25, 0.1668], ["Mo", "4f", 0.2905, 0.0042, 0.6365], ["H", "4f", 0.2509, 0.1431, 0.8559], ["Se", "2e", 0.2412, 0.25, 0.3082], ["Se", "2e", 0.7087, 0.25, 0.8837], ["O", "2e", 0.1995, 0.25, 0.8877], ["O", "2e", 0.2993, 0.25, 0.1963], ["O", "2e", 0.4097, 0.25, 0.6295], ["O", "2e", 0.4761, 0.25, 0.0552], ["O", "2e", 0.7302, 0.25, 0.3238], ["O", "2e", 0.788, 0.25, 0.7767], ["O", "2e", 0.8744, 0.25, 0.1373], ["O", "4f", 0.0471, 0.0741, 0.6433], ["O", "4f", 0.1494, 0.573, 0.0549], ["O", "4f", 0.2675, 0.5675, 0.5177], ["O", "4f", 0.3794, 0.0604, 0.356], ["O", "4f", 0.3769, 0.5048, 0.7859]], "relaxed_in": "r²SCAN", "starting_structure": "a measured one from the Crystallography Open Database"}, "values": {"band_gap_eV": 2.46, "gap_type": "indirect", "valence_top_at": "zone-boundary point k = (0.5, 0, 0)", "conduction_bottom_at": "zone-boundary point k = (0.5, 0.5, 0)", "least_direct_gap_eV": 2.64, "least_direct_gap_at": "near k = (0.5, 0.43, −0.05)"}, "ground_state": {"method": "r²SCAN", "program": "our DFT code", "energy_above_hull_meV_per_atom": 0, "band_gap_eV": 1.57, "magnetic_order_without_4f_moments": "none"}, "run_times": {"this_property": ["Our DFT code, HSE06 single point with band energies (52 atoms, 18 k-points, bands at 7 k-points): 11 min on 32 vCPUs (AMD EPYC)."]}}